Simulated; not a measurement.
{"series": "Films of Rh2Si (space group Pnma) with diffuse faces", "what_changes": "the face and the current's direction", "about": "These values are gathered from the members' own records, and the series may have further members that aren't given here. A pair of members is compared in the methods that have both. The methods disagree on it if two put it in opposite orders, each by more than any stated margin, and it's otherwise too close to tell if one is within that margin. Signs are counted likewise. A percentage is null where the mean size is within the margin. Agreement between methods doesn't show that they're right.", "quantities": [{"quantity": "the resistivity at 10 nm and 295 K, in µΩ cm", "methods_and_checks": ["Plane-wave PAW DFT, on perfect crystals, each at its functional's own 0 K lattice. Each film or square line is a flawless single crystal at 295 K, with the bulk's bands, and with walls that are assumed to scatter every electron diffusely. Grain boundaries, liners, surface states and confinement are left out, so the narrowest widths only show that model's limit. It's solved in the relaxation-time approximation, in which each state takes the transport time of the nearest patch of the Fermi surface in the bulk's full Boltzmann solution for scattering by phonons. A mean is over 192 evenly spread orientations, as for long grains in series. This model passed its lab check on elemental metals' films. With diffuse faces the main method differed from 16 measured rises in resistivity of thin single-crystal films, of 6 elemental metals and nearly all from one laboratory, by 39% on average (12 too low), where our limit for passing is 50%, and gave about half of the one magnet's. It differed from 12 less certain values by a factor of 1.5 on average. An earlier study of this model missed a stricter limit on more films. Lines are unchecked. No compound has a firm check. The indices count a conventional cell whose a, b and c are 5.46, 3.92 and 7.36 Å."], "members": [{"member": "(001), with the current along [010]", "r²SCAN": 70.8, "PBEsol": 60.9, "RPBE": 78.0, "r²SCAN with spin–orbit coupling": 77.8}, {"member": "(001), with the current at right angles to [010]", "r²SCAN": 67.3, "PBEsol": 49.7, "RPBE": 71.9, "r²SCAN with spin–orbit coupling": 73.8}, {"member": "(100), with the current along [010]", "r²SCAN": 72.8, "PBEsol": 64.0, "RPBE": 80.2, "r²SCAN with spin–orbit coupling": 79.8}, {"member": "(100), with the current at right angles to [010]", "r²SCAN": 46.8, "PBEsol": 44.5, "RPBE": 49.8, "r²SCAN with spin–orbit coupling": 56.3}, {"member": "(010), with the current along [100]", "r²SCAN": 68.0, "PBEsol": 50.3, "RPBE": 72.5, "r²SCAN with spin–orbit coupling": 74.4}, {"member": "(010), with the current at right angles to [100]", "r²SCAN": 46.2, "PBEsol": 42.8, "RPBE": 49.1, "r²SCAN with spin–orbit coupling": 55.5}, {"member": "(110), with the current along [1-10]", "r²SCAN": 68.7, "PBEsol": 54.2, "RPBE": 74.1, "r²SCAN with spin–orbit coupling": 75.8}, {"member": "(110), with the current at right angles to [1-10]", "r²SCAN": 46.6, "PBEsol": 43.5, "RPBE": 49.5, "r²SCAN with spin–orbit coupling": 56.0}, {"member": "(101), with the current along [010]", "r²SCAN": 72.6, "PBEsol": 63.4, "RPBE": 79.9, "r²SCAN with spin–orbit coupling": 79.6}, {"member": "(101), with the current at right angles to [010]", "r²SCAN": 55.3, "PBEsol": 47.1, "RPBE": 58.8, "r²SCAN with spin–orbit coupling": 63.5}, {"member": "(011), with the current along [100]", "r²SCAN": 68.4, "PBEsol": 50.7, "RPBE": 72.9, "r²SCAN with spin–orbit coupling": 74.8}, {"member": "(011), with the current at right angles to [100]", "r²SCAN": 53.3, "PBEsol": 49.1, "RPBE": 57.2, "r²SCAN with spin–orbit coupling": 62.0}, {"member": "(111), with the current along [1-10]", "r²SCAN": 68.9, "PBEsol": 54.3, "RPBE": 74.3, "r²SCAN with spin–orbit coupling": 75.9}, {"member": "(111), with the current at right angles to [1-10]", "r²SCAN": 51.1, "PBEsol": 46.6, "RPBE": 54.6, "r²SCAN with spin–orbit coupling": 59.9}], "agreement": {"margin": 0.6, "all methods": {"on_each_member's_sign": {"agree": 14, "disagree": 0}, "on_each_pair's_order": {"agree": 79, "disagree": 1, "too_close_to_tell": 11}}, "PBEsol against r²SCAN": {"on_each_member's_sign": {"agree": 14, "disagree": 0}, "on_each_pair's_order": {"agree": 79, "disagree": 1, "too_close_to_tell": 11}, "mean_difference": -9.69, "mean_absolute_difference_as_percent_of_the_mean_size": 15.8, "mean_absolute_difference_in_changes_between_members_as_percent_of_their_mean_size": 56.6}, "RPBE against r²SCAN": {"on_each_member's_sign": {"agree": 14, "disagree": 0}, "on_each_pair's_order": {"agree": 82, "disagree": 0, "too_close_to_tell": 9}, "mean_difference": 4.71, "mean_absolute_difference_as_percent_of_the_mean_size": 7.7, "mean_absolute_difference_in_changes_between_members_as_percent_of_their_mean_size": 15.6}, "r²SCAN with spin–orbit coupling against r²SCAN": {"on_each_member's_sign": {"agree": 14, "disagree": 0}, "on_each_pair's_order": {"agree": 82, "disagree": 0, "too_close_to_tell": 9}, "mean_difference": 7.74, "mean_absolute_difference_as_percent_of_the_mean_size": 12.6, "mean_absolute_difference_in_changes_between_members_as_percent_of_their_mean_size": 11.3}}}]}